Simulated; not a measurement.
{"formula": "Y2Ni12As7", "space_group": "P-6", "property": "Bader charges", "method": {"name": "r²SCAN, with Bader's analysis of the density", "program": "our DFT code", "known_error": "In our tests on over 100 crystals, our DFT code's and VASP's mean charges of an element differed by 0.01 e in the median, and by about 0.3 e at most, in perchlorates, where our DFT code's match a calculation with all the electrons."}, "notes": ["Sites are numbered by element in the order of the structure's list, and are given only where an element's atoms differ by 0.05 e or more.", "A Bader charge is not an oxidation state: in a salt it's usually smaller, and in an alloy it also counts how the atoms share the space.", "Our own script averages the atoms' charges, and gives any maximum of the density on a bond between two like atoms of a non-metal or metalloid to those atoms.", "Electrons between the atoms, as in an electride, count as an atom's unless the density has a maximum there."], "structure": {"cell": {"a": 9.289, "c": 3.81}, "sites": [["Y", "1a", 0, 0, 0], ["Y", "1d", "1/3", "2/3", 0.5], ["Ni", "3j", 0.1028, 0.3915, 0], ["Ni", "3j", 0.3878, 0.2053, 0], ["Ni", "3k", 0.0432, 0.7593, 0.5], ["Ni", "3k", 0.5528, 0.124, 0.5], ["As", "1e", "2/3", "1/3", 0], ["As", "3j", 0.0713, 0.6233, 0], ["As", "3k", 0.2612, 0.0356, 0.5]], "relaxed_in": "r²SCAN", "starting_structure": "a calculated one from the Materials Project"}, "values": {"mean_charges_e": {"Y": 1.71, "Ni": 0.03, "As": -0.54}, "charges_of_unlike_sites_e": {"Ni1": -0.08, "Ni2": 0.02, "Ni3": -0.06, "Ni4": 0.25, "As1": -0.27, "As2": -0.58, "As3": -0.6}, "mean_basin_volumes_Å3": {"Y": 14.3, "Ni": 11.6, "As": 16.6}}, "ground_state": {"method": "r²SCAN", "program": "our DFT code", "energy_above_hull_meV_per_atom": 0, "magnetic_order": "none"}, "run_times": {"this_property": ["Our DFT code, r²SCAN single point with Bader charges (21 atoms, 351 k-points): 48 s on 16 vCPUs (AMD EPYC)."]}}